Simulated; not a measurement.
{"material": "amorphous As₂₉Se₇₁", "family": "selector and phase-change alloys", "design": {"base": "Se", "second": "As", "second_percent": 29, "third": null, "third_percent": 0, "fourth": null, "fourth_percent": 0}, "nominal_atomic_percent": {"As": 29.0, "Se": 71.0}, "method": "One cell of this glass, which learned potentials quenched from the melt and DFT then relaxed. One cell's values scatter about the glass's. The melts were cooled under a load, which was chosen to bring six trial glasses near their measured densities. So fast a quench leaves more disorder than a real glass has, and the composition may really crystallise or unmix. VASP then calculated the cells in r²SCAN+rVV10 at one k-point, without spin. A cell counts as relaxed if no force is over 0.15 eV/Å. A learned potential proposes how the ions follow a strain or a field, and directions in which it slides are pinned. That can leave one cell's modulus a fifth too high. The moduli are Voigt's averages, an upper bound. Neighbours are counted within 0.4 Å of the sum of their covalent radii but not across four-membered rings, and their means are over the atoms. The mean bond length averages each kind of bond's median. The formation energy is from the elements' crystals and molecules, whose runs had their own cutoff and k-meshes, with no correction. The electrons' responses are plain r²SCAN's. The spectrum is of independent electrons on a finer mesh, with the empty bands raised by HSE06's shift. Tauc's line is fitted where α is 100,000 to 400,000 per cm. The index is at 1550 nm, from that spectrum alone. The index leaves out the defects' absorption, below the Tauc gap or under 0.25 eV in r²SCAN. A nearly gapless cell's index can be a fifth from the others'.", "check_against_measurements": {"summary": "Against measurements on chalcogenide films and glasses, this method's mean error, and its root-mean-square error in a change, were: density 3% low and 4% (32 cases, and 1 with no value); Young's modulus 14% low and 20% (32 cases); index 7% high and 11% (18 cases); dielectric constant κ 4% high and 24% (8 cases, and 2 with no value); Tauc gap 22% low and 29% (27 cases). Over amorphous materials of all sorts, they were 1% high and 2% for 50 bond lengths, and 1% high and 13% for 53 coordination numbers. Between like materials the Tauc gap did no better than predicting no change. There were too few cases to judge dielectric constant κ. No formation energy or thermal conductivity was compared.", "properties": {"density": {"bar": "met", "least_change_taken_as_resolved": "10%"}, "Young's modulus": {"bar": "missed, with an error in a change of 20%, against a bar of 13% and 44% for predicting no change", "least_change_taken_as_resolved": "22%"}, "refractive index": {"bar": "missed, with an error in a change of 11%, against a bar of 3.5% and 22% for predicting no change", "least_change_taken_as_resolved": "13%"}, "mean bond length": {"bar": "missed, with an error in a change of 2.7% among films, against a bar of 2% and 22% for predicting no change", "least_change_taken_as_resolved": "4%"}, "mean coordination number": {"bar": "missed, with an error in a change of 13% (15% among films), against a bar of 10% and 69% for predicting no change", "least_change_taken_as_resolved": "17%"}}, "failed": {"Tauc gap, between like materials": "an error in a change of 29%, against a bar of 9% and 24% for predicting no change"}}, "atoms_in_the_cell": {"As": 28, "Se": 69}, "density_g_per_cm3": 4.467, "youngs_modulus_gpa": 14.966, "mean_coordination": 2.289, "mean_bond_length_angstrom": 2.414, "formation_energy_ev_per_atom": 0.002, "bulk_modulus_gpa": 12.513, "shear_modulus_gpa": 5.753, "failures": [], "structure_from_the_learned_potential": {"cubic_cell_side_angstrom": 14.102, "positions_angstrom": {"As": [[0.385, 6.928, 7.925], [5.661, 9.819, 7.968], [9.719, 3.613, 12.307], [1.761, 13.632, 9.54], [6.413, 4.304, 11.714], [13.926, 3.257, 8.359], [9.055, 1.746, 5.048], [10.367, 7.388, 2.238], [9.841, 0.261, 8.391], [12.03, 6.314, 13.275], [8.341, 4.229, 2.762], [7.686, 13.615, 13.555], [1.284, 7.415, 14.035], [3.487, 3.393, 7.141], [12.478, 10.579, 3.118], [5.143, 10.938, 1.092], [6.479, 13.277, 3.956], [12.077, 13.773, 1.618], [2.23, 10.309, 7.432], [5.397, 2.84, 1.985], [8.643, 10.258, 12.237], [0.103, 1.815, 3.385], [12.13, 10.261, 8.199], [2.567, 13.592, 3.467], [11.824, 10.062, 11.848], [8.839, 9.853, 6.504], [5.13, 10.815, 10.295], [2.185, 3.357, 1.064]], "Se": [[5.363, 13.411, 12.785], [8.593, 13.531, 11.346], [2.069, 6.325, 4.951], [12.906, 9.515, 0.946], [5.242, 13.295, 1.85], [8.377, 0.393, 3.104], [13.842, 0.385, 10.561], [8.25, 8.223, 1.42], [10.695, 12.146, 2.741], [13.026, 3.989, 6.219], [10.362, 2.467, 9.21], [6.28, 5.103, 1.875], [0.389, 13.817, 4.536], [5.3, 9.924, 3.282], [0.633, 11.952, 8.209], [7.988, 0.644, 6.888], [11.076, 8.859, 4.051], [0.971, 1.198, 1.197], [1.592, 11.589, 2.545], [2.058, 5.836, 12.354], [2.879, 10.475, 11.107], [3.117, 6.677, 1.403], [4.057, 13.911, 6.971], [5.516, 13.138, 10.451], [6.293, 3.076, 9.618], [3.985, 2.524, 9.354], [6.333, 9.48, 11.825], [4.179, 2.704, 13.98], [3.316, 3.134, 3.19], [13.707, 6.012, 0.92], [6.834, 8.039, 9.021], [8.515, 5.271, 11.006], [1.221, 1.655, 7.404], [7.614, 2.761, 13.192], [7.398, 11.428, 7.729], [9.545, 3.92, 7.516], [9.333, 6.071, 3.965], [13.028, 11.315, 13.519], [13.455, 2.975, 12.96], [5.011, 5.362, 7.306], [8.77, 8.028, 13.248], [2.09, 12.534, 11.745], [7.3, 7.925, 6.648], [12.78, 4.812, 11.533], [10.604, 0.932, 0.129], [1.5, 5.026, 8.822], [7.336, 10.992, 3.711], [11.827, 1.606, 3.031], [3.714, 12.33, 5.258], [13.833, 8.774, 11.333], [10.465, 4.81, 0.233], [12.764, 7.382, 9.759], [0.566, 9.73, 5.788], [4.423, 6.033, 5.156], [4.955, 1.724, 5.925], [11.743, 11.728, 10.129], [2.795, 10.87, 0.651], [11.358, 5.355, 7.15], [11.802, 14.026, 7.045], [3.94, 7.101, 11.889], [7.373, 3.492, 4.856], [10.812, 0.007, 12.089], [11.274, 11.81, 6.463], [2.184, 8.23, 8.746], [4.753, 7.671, 0.076], [1.82, 8.547, 4.193], [0.998, 2.159, 11.571], [8.395, 11.398, 0.182], [10.179, 8.854, 8.21]]}}, "structure_relaxed_by_dft": {"cubic_cell_side_angstrom": 14.104, "positions_angstrom": {"As": [[0.363, 7.083, 7.878], [5.654, 9.594, 8.09], [9.64, 3.612, 12.405], [1.605, 13.677, 9.502], [6.42, 4.44, 11.526], [13.849, 3.397, 8.243], [9.155, 1.782, 5.165], [10.351, 7.489, 2.18], [10.024, 0.116, 8.322], [11.967, 6.279, 13.333], [8.324, 4.365, 2.885], [7.82, 13.549, 13.544], [1.263, 7.187, 13.956], [3.454, 3.435, 7.066], [12.544, 10.638, 2.994], [5.418, 10.861, 1.246], [6.546, 13.434, 3.958], [12.182, 13.8, 1.635], [2.141, 10.516, 7.573], [5.377, 2.887, 2.092], [8.347, 10.026, 11.971], [0.157, 1.78, 3.447], [12.0, 10.222, 8.185], [2.668, 13.565, 3.325], [11.879, 10.095, 12.004], [8.718, 9.552, 6.494], [5.05, 10.946, 10.264], [2.162, 3.427, 1.184]], "Se": [[5.523, 13.461, 12.727], [8.741, 14.082, 11.411], [1.968, 6.502, 4.945], [13.11, 9.472, 0.903], [5.349, 13.292, 1.848], [8.55, 0.471, 3.181], [13.668, 0.453, 10.427], [8.225, 8.308, 1.335], [10.71, 12.096, 2.51], [12.925, 4.139, 6.119], [10.575, 2.312, 9.205], [6.156, 5.23, 2.274], [0.506, 13.721, 4.46], [5.475, 9.949, 3.469], [0.4, 11.737, 8.713], [8.073, 0.588, 6.953], [11.258, 8.882, 3.99], [0.963, 1.239, 1.208], [1.798, 11.495, 2.384], [1.866, 5.698, 12.153], [2.771, 10.739, 11.098], [3.114, 6.66, 1.412], [3.968, 13.946, 6.929], [5.654, 13.255, 10.398], [6.223, 2.875, 9.641], [3.891, 2.586, 9.333], [5.928, 9.689, 12.056], [4.172, 2.815, 14.09], [3.291, 3.011, 3.308], [13.626, 5.865, 0.951], [6.8, 7.86, 9.262], [8.65, 5.21, 10.887], [1.162, 1.783, 7.337], [7.389, 3.077, 13.28], [7.44, 11.161, 7.797], [9.537, 3.724, 7.609], [9.323, 6.262, 3.99], [13.428, 11.254, 13.501], [13.501, 2.96, 12.967], [4.949, 5.432, 7.269], [8.63, 7.881, 13.17], [2.284, 12.868, 11.79], [7.237, 7.585, 6.927], [12.521, 4.684, 11.573], [10.83, 1.051, 0.17], [1.474, 5.156, 8.709], [7.462, 11.148, 3.801], [11.878, 1.556, 3.161], [3.863, 12.391, 5.175], [13.795, 8.8, 11.305], [10.296, 4.888, 0.307], [12.715, 7.431, 9.716], [0.593, 9.993, 5.807], [4.285, 6.067, 5.109], [5.003, 1.766, 5.949], [11.329, 11.563, 10.124], [3.123, 10.804, 0.559], [11.189, 5.334, 7.158], [11.843, 13.847, 6.78], [3.62, 7.232, 11.895], [7.469, 3.552, 4.994], [10.963, 13.974, 12.204], [11.063, 11.668, 6.361], [2.201, 8.347, 8.716], [4.851, 6.726, 13.867], [1.888, 8.775, 4.262], [0.918, 2.191, 11.418], [8.677, 11.319, 13.942], [10.221, 8.607, 8.096]]}}, "run_times": ["melt and quench on a learned NEP in LAMMPS, and an anneal on PET-MAD-S 1.6, 6 runs (97 to 103 atoms): 932 to 997 s each on 4 vCPUs (AMD EPYC).", "r²SCAN+rVV10 relaxation in VASP, 6 runs (97 to 103 atoms): 521 to 2,080 s each on 16 vCPUs (AMD EPYC, Intel Xeon).", "r²SCAN response to a field in VASP, with no result, 2 runs: 117 to 140 s each on 16 vCPUs (AMD EPYC).", "r²SCAN+rVV10 elastic constants in VASP, 5 runs (97 to 103 atoms): 762 to 1,437 s each on 16 vCPUs (AMD EPYC, Intel Xeon).", "HSE06 levels in VASP, 4 runs (97 to 103 atoms): 201 to 1,986 s each on 16 vCPUs (AMD EPYC, Intel Xeon).", "r²SCAN optical spectrum in VASP, 4 runs (97 to 103 atoms): 475 to 804 s each on 16 vCPUs (AMD EPYC, Intel Xeon).", "r²SCAN response to a field in VASP, 2 runs (97 to 103 atoms): 1,761 to 3,741 s each on 16 vCPUs (AMD EPYC, Intel Xeon).", "r²SCAN+rVV10 force constants in VASP, 2 runs (97 to 103 atoms): 433 to 703 s each on 16 vCPUs (AMD EPYC, Intel Xeon).", "r²SCAN+rVV10 elastic constants in VASP, with no result: 1,114 s on 16 vCPUs (AMD EPYC)."]}